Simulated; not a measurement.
{"formula": "Sc6CoSb2", "space_group": "P-62m", "property": "Bader charges", "method": {"name": "r²SCAN, with Bader's analysis of the density", "program": "our DFT code", "known_error": "In our tests on over 100 crystals, our DFT code's and VASP's mean charges of an element differed by 0.01 e in the median, and by about 0.3 e at most, in perchlorates, where our DFT code's match a calculation with all the electrons."}, "notes": ["Sites are numbered by element in the order of the structure's list, and are given only where an element's atoms differ by 0.05 e or more.", "A Bader charge is not an oxidation state: in a salt it's usually smaller, and in an alloy it also counts how the atoms share the space.", "Our own script averages the atoms' charges, and gives any maximum of the density on a bond between two like atoms of a non-metal or metalloid to those atoms.", "Electrons between the atoms, as in an electride, count as an atom's unless the density has a maximum there.", "The values leave out spin–orbit coupling.", "The remaining notes are on the crystal's structure and ground state.", "r²SCAN puts the magnetic metals Cr, Fe and Co too low in energy beside many of their compounds, so one that has been made can seem unstable, most of all where that element is among its competing phases.", "r²SCAN can give a metal moments that are too large, or that the real one lacks, and can choose the wrong order."], "values": {"mean_charges_e": {"Sc": 1.29, "Co": -3.35, "Sb": -2.19}, "charges_of_unlike_sites_e": {"Sc1": 1.33, "Sc2": 1.24}, "mean_basin_volumes_Å3": {"Sc": 13.9, "Co": 35.4, "Sb": 39.1}}, "structure": {"cell": {"a": 7.665, "c": 3.878}, "sites": [["Sc", "3f", 0.3935, 0, 0], ["Sc", "3g", 0.765, 0, 0.5], ["Co", "1a", 0, 0, 0], ["Sb", "2d", "1/3", "2/3", 0.5]], "relaxed_in": "r²SCAN", "starting_structure": "a calculated one, made by putting other elements into a structure from the Materials Project or the Crystallography Open Database and relaxing it with the learned potential PET-OMat"}, "ground_state": {"method": "r²SCAN", "program": "our DFT code", "energy_above_hull_meV_per_atom": 11, "magnetic_order": "ferromagnetic"}, "run_times": {"this_property": ["Our DFT code, r²SCAN single point with Bader charges (9 atoms, 637 k-points, spin-polarised): 3.1 min on 4 vCPUs (AMD EPYC)."]}}